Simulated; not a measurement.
{"formula": "Mg6RhCu2", "space_group": "P-3m1", "property": "Bader charges", "method": {"name": "r²SCAN, with Bader's analysis of the density", "program": "our DFT code", "known_error": "In our tests on over 100 crystals, our DFT code's and VASP's mean charges of an element differed by 0.01 e in the median, and by about 0.3 e at most, in perchlorates, where our DFT code's match a calculation with all the electrons."}, "notes": ["Sites are numbered by element in the order of the structure's list, and are given only where an element's atoms differ by 0.05 e or more.", "A Bader charge is not an oxidation state: in a salt it's usually smaller, and in an alloy it also counts how the atoms share the space.", "Our own script averages the atoms' charges, and gives any maximum of the density on a bond between two like atoms of a non-metal or metalloid to those atoms.", "Electrons between the atoms, as in an electride, count as an atom's unless the density has a maximum there."], "values": {"mean_charges_e": {"Mg": 1.34, "Rh": -2.57, "Cu": -2.74}, "charges_of_unlike_sites_e": {"Mg1": 1.44, "Mg2": 1.55, "Mg3": 1.04}, "mean_basin_volumes_Å3": {"Mg": 7.9, "Rh": 33.1, "Cu": 36.5}}, "structure": {"cell": {"a": 4.558, "c": 8.533}, "sites": [["Mg", "2c", 0, 0, 0.3004], ["Mg", "2d", "1/3", "2/3", 0.09], ["Mg", "2d", "1/3", "2/3", 0.4464], ["Rh", "1a", 0, 0, 0], ["Cu", "2d", "1/3", "2/3", 0.7724]], "relaxed_in": "r²SCAN", "starting_structure": "a calculated one from the Alexandria database"}, "ground_state": {"method": "r²SCAN", "program": "our DFT code", "energy_above_hull_meV_per_atom": 107, "magnetic_order": "none"}, "run_times": {"this_property": ["Our DFT code, r²SCAN single point with Bader charges (9 atoms, 726 k-points): 33 s on 4 vCPUs (Intel Xeon)."]}}